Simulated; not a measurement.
{"material": "amorphous Zr₅₀Ti₃₆Bi₁₄ oxide", "nominal_atomic_percent": {"Bi": 4.78, "O": 65.87, "Ti": 12.29, "Zr": 17.06}, "how_its_cells_were_made": "The learned potential PET-MAD-S 1.6 cooled 6 melts of about 99 atoms (starting temperature 3800 to 4300 K) at 84 to 94 K/ps, with its pressure corrected to DFT's, to 45% of their starting temperature, and then to 300 K in a few ps. VASP, in r²SCAN+rVV10 without spin, then relaxed each glass's atoms and volume at 0 K. Springs kept the hot anions from pairing. So fast a quench leaves more disorder than a real glass has, and the composition may really crystallise or unmix.", "cells": 6, "density": {"method": "The volume that VASP's r²SCAN+rVV10 gave after the learned potential's quench.", "known_error": "It was 4% from the measured density (root mean square) in 45 oxide glasses and dense films.", "g_per_cm3": 5.55}, "thermal_conductivity": {"method": "Calculated by the harmonic theory of Allen and Feldman, in r²SCAN+rVV10 without spin, by our plane-wave PAW DFT code. That relaxed each cell's atoms again at its volume, to 0.003 eV/Å, and found its force constants by perturbation theory, at 500 eV and Γ. They were interpolated to 4×4×4 wavevectors, with the long-ranged forces of the Born charges. A mode's diffusivity sums its couplings to the others by the heat flux, and we gave that sum's delta function a Gaussian's standard deviation of 1.1 to 1.2 meV, which is four spacings of the lower half of the modes. The modes have Bose–Einstein statistics, and the structure is frozen at every temperature. Anharmonicity, the long free paths of sound waves, any electrons' heat and a film's interfaces are left out.", "known_error": "It usually reads low, and it failed its check on films. For about 55 bulk oxide glasses at room temperature, it gave a median 0.8 of the measured value, and 0.65 to 1.1 for eight in ten. About a quarter of those were measured as diffusivities, which we multiplied by our own heat capacities. For 19 oxide and nitride films the median was 0.8 too, but that range was 0.5 to 1.6, and it predicted the changes between one laboratory's films no better than assuming none. In–Zn and In–Ga–Zn oxides read 0.45 to 0.75, and no oxide of Hf or Zr could be checked. Other temperatures are nearly unchecked, and the cold values can be much lower still, as Si₃N₄'s was at 100 K.", "numerical_tests": "In tests on three to fourteen oxide cells each, other k-points, a higher cutoff or HSE06 moved the value at 300 K by under 2%. Twice the atoms moved Al₂O₃'s by 2%, and SiO₂'s by −1 ± 8%. VASP's force constants, with our own sum, agreed within 3% in two cells.", "at_300_k_w_per_m_k": 0.95, "its_standard_error_over_the_cells": 0.02, "by_cell_at_300_k_w_per_m_k": {"1": 0.94, "2": 0.894, "3": 0.944, "4": 0.913, "5": 0.992, "6": 1.01}, "thermal_diffusivity_at_300_k_mm2_per_s": 0.379, "by_temperature_w_per_m_k": {"100 K": 0.43, "150 K": 0.628, "200 K": 0.774, "250 K": 0.877, "300 K": 0.95, "400 K": 1.04, "500 K": 1.09, "600 K": 1.12}}, "minimum_thermal_conductivity": {"method": "Cahill and Pohl's formula, for comparison, with the speeds of sound from Voigt's averages of VASP's r²SCAN+rVV10 elastic constants. For those a learned potential proposed how the ions follow a strain.", "known_error": "For about 75 oxides and nitrides, the value at 300 K was a median 1.0 times the measured one, and 0.7 to 1.6 for eight in ten. Such cells' Young's moduli average about a fifth under the measured ones, so the speeds are probably a tenth low.", "longitudinal_and_transverse_speeds_km_per_s": [5.46, 2.84], "at_300_k_w_per_m_k": 1.0, "at_high_temperature_w_per_m_k": 1.1}, "thermodynamics": {"method": "Our harmonic sums over the same r²SCAN+rVV10 modes of our DFT code, at constant volume.", "known_error": "They weren't checked against measurements. They leave out anharmonicity, expansion, the glass transition and the configurational entropy.", "heat_capacity_j_per_g_k": {"100 K": 0.177, "150 K": 0.276, "200 K": 0.354, "250 K": 0.41, "300 K": 0.451, "400 K": 0.503, "500 K": 0.533, "600 K": 0.55}, "vibrational_entropy_at_300_k_j_per_k_and_mole_of_atoms": 19.3, "zero_point_energy_mev_per_atom": 68.3}, "vibrations": {"method": "Our sums over the same harmonic r²SCAN+rVV10 modes and Allen–Feldman diffusivities of our DFT code, with the cells pooled. A participation ratio is 1 where all atoms share a mode's energy equally.", "known_error": "They weren't checked against measurements. In four cells of various glasses, VASP's wavenumbers agreed within about 5 cm⁻¹ (root mean square). So small a cell describes the lowest band poorly, and overstates a localised mode's participation ratio.", "columns": ["per cent of the modes", "their mean diffusivity in mm²/s", "per cent of the conductivity at 300 K", "their mean participation ratio at Γ", "per cent of the infrared intensity at Γ, by the Born charges of every cell"], "by_wavenumber_per_cm": {"0 to 50": [1.6, 0.801, 4.5, 0.09, 0.3], "50 to 100": [6.5, 0.453, 10.1, 0.16, 1.1], "100 to 150": [7.9, 0.45, 12.0, 0.33, 1.7], "150 to 200": [8.7, 0.429, 12.2, 0.38, 4.0], "200 to 250": [9.0, 0.398, 11.3, 0.43, 6.4], "250 to 300": [9.1, 0.379, 10.4, 0.46, 10.6], "300 to 350": [8.2, 0.354, 8.3, 0.44, 12.1], "350 to 400": [7.9, 0.336, 7.1, 0.42, 12.6], "400 to 450": [7.9, 0.325, 6.4, 0.41, 11.4], "450 to 500": [7.1, 0.302, 4.9, 0.37, 10.8], "500 to 550": [6.1, 0.297, 3.9, 0.34, 8.5], "550 to 600": [5.1, 0.289, 2.8, 0.3, 6.6], "600 to 650": [3.8, 0.299, 2.0, 0.28, 4.5], "650 to 700": [3.0, 0.312, 1.5, 0.3, 2.9], "700 to 750": [3.1, 0.308, 1.3, 0.27, 2.3], "750 to 800": [2.4, 0.235, 0.7, 0.18, 1.9], "800 to 850": [1.9, 0.198, 0.4, 0.12, 1.3], "850 to 900": [0.6, 0.157, 0.1, 0.06, 0.8], "900 to 950": [0.1, 0.036, 0.0, 0.04, 0.2]}}, "dielectric_response": {"method": "Perturbation theory in r²SCAN+rVV10 by our DFT code, on a shifted 2×2×2 mesh, with the ions' part from the harmonic modes at Γ. One soft mode can dominate that part in a cell, so these are medians over every cell.", "known_error": "These weren't themselves checked against measurements. In 356 oxide cells both constants were a median 2% above those of a method in VASP, whose static constant erred by about 25% against measured oxides. That one was 1.6 to 1.8 times too high for five of nine films with much La or Zr, and only 0.4 to 0.6 of the four highest measured constants, those of Nb₂O₅, SrTa₂O₆, LaLuO₃ and a bismuth borate.", "electronic_dielectric_constant": 5.1, "static_dielectric_constant": 28.9, "mean_born_charges_e": {"Bi": 4.56, "O": -2.65, "Ti": 4.98, "Zr": 5.32}}, "run_times": ["r²SCAN+rVV10 relaxation, perturbation theory with a field and Allen–Feldman sums in our DFT code, 6 runs (97 to 102 atoms): 373 to 714 s each on 16 vCPUs (AMD EPYC)."]}